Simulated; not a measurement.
{"formula": "Ni3Cu", "space_group": "Pmmm", "property": "phonon-limited electrical resistivity", "method": {"name": "Harmonic phonons and their coupling to each spin's electrons by linear response in PBEsol, without spin–orbit coupling, and then the Boltzmann equation with the spins held in the ground state's order, whose result our own script scales to the converged plasma energies", "program": "dft", "known_error": "It leaves out magnons and disorder of the spins, and in our tests it gave 0.24 to 0.79 times the measured resistivities of seven magnets that are ordered at 300 K, and Fe's current a polarisation of 21%, against 77% measured in a film (arXiv:2412.20531)."}, "notes": ["Its metals are perfectly ordered here, and a real alloy of them may not be. The resistivity is the ordered model's. Scattering by disorder is left out, and can far outweigh the phonons', so the disordered alloy's may be many times higher.", "The mesh of phonons stands for a supercell 12 Å wide.", "The resistivity that is given without an axis is the inverse of the conductivity's mean over directions, any mean free path is a mean too, and each plasma energy a root mean square.", "The current is shared between the spins by Ziman's formula, as if only phonons scattered, and no collision flipped a spin.", "Magnons and disorder of the spins are left out. They add to the resistivity and mix the two spins' currents, the more so the nearer the ordering temperature is, which isn't calculated here.", "A magnet's phonons are interpolated plainly, with no correction from the mesh for the Fermi surface, which can put λ a fifth or more off.", "These numbers are for spins that are held in order, which can itself make directions differ. If the real crystal orders only below 300 K, or not at all, then at 300 K its current isn't polarised, and any disordered moments may scatter more than the phonons do.", "It's in PBEsol since we don't run r²SCAN's linear response on magnets.", "The remaining notes are on the crystal's structure and ground state.", "r²SCAN can give a metal moments that are too large, or that the real one lacks, and can choose the wrong order."], "caution": "Some of these results are doubtful; see the notes after them.", "values": {"resistivity_300K_microohm_cm": 2.4, "resistivity_by_axis_300K_microohm_cm": {"a": 2.3, "b": 2.4, "c": 2.5}, "current_weighted_mean_free_path_300K_nm": 57, "currents_spin_polarisation_towards_the_majority_percent": 87, "largest_size_of_that_polarisation_along_any_direction_percent": 90, "carriers_by_spin": {"majority": {"plasma_energy_eV": 4.8, "states_at_fermi_level_per_eV_per_atom": 0.19, "electron_phonon_coupling_lambda": 0.058, "transport_electron_phonon_coupling": 0.059}, "minority": {"plasma_energy_eV": 2.9, "states_at_fermi_level_per_eV_per_atom": 1.32, "electron_phonon_coupling_lambda": 0.26, "transport_electron_phonon_coupling": 0.32}}}, "structure": {"cell": {"a": 2.476, "b": 3.488, "c": 4.965}, "sites": [["Ni", "1a", 0, 0, 0], ["Ni", "2t", 0.5, 0.5, 0.2452], ["Cu", "1c", 0, 0, 0.5]], "relaxed_in": "r²SCAN", "starting_structure": "a calculated one from the Alexandria database"}, "ground_state": {"method": "r²SCAN", "program": "dft", "energy_above_hull_meV_per_atom": 44, "magnetic_order": "ferromagnetic"}, "notes_on_the_results": {"notes": ["The values aren't for the structure given, but for the one to which it relaxes again in PBEsol, where its volume is 1.2% smaller. The moments within its atoms' spheres are 23% below the ground state's, and its net moment is 1.54 μB per formula unit, against the ground state's 1.92.", "Any mean free path isn't scaled to the converged plasma energies, and its convergence wasn't checked. With an eighth of the points on the mesh for the Fermi surface, the resistivity differs by up to 7%. For any spin that carries much of the current, the full mesh's density of states is within 3% of the converged one. The phonons' own mesh wasn't refined.", "The remaining notes are on the crystal's structure and ground state.", "Another structure of this formula, one from Alexandria in space group R-3m, lies 18 meV per atom below the crystal."]}, "run_times": {"this_property": ["PBEsol single point (4 atoms, 210 k-points, spin-polarised): 6 s on 4 vCPUs (Intel Xeon).", "PBEsol relaxation (4 atoms, 880 k-points, spin-polarised, 7 steps): 19 s on 4 vCPUs (Intel Xeon).", "PBEsol relaxation (4 atoms, 4,940 k-points, spin-polarised, 6 steps): 19 s on 16 vCPUs (AMD EPYC).", "PBEsol DFPT electron–phonon coupling with its ground state and Boltzmann resistivity (4 atoms, 864 k-points, 32-point q-mesh, 10,976-point fine k- and q-mesh, spin-polarised): 31 min on 60 vCPUs (Intel Xeon).", "Together these used 31 vCPU-hours."]}}